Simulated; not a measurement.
{"formula": "Hf3CoIrCuAl3", "space_group": "P-6", "property": "orbital make-up of the electronic states", "method": {"name": "r²SCAN, with Löwdin's projections of the states", "program": "our DFT code", "known_error": "In our tests on 61 crystals, our DFT code and VASP agreed within 0.05 eV on a centre and 1 point on a share nine times in ten, but another choice of orbitals often changes a share by 10 to 60% of itself, and typically moves a centre by 0.1 eV, or by 0.3 for an early metal's d and 0.7 for a metal's p."}, "notes": ["Our DFT code projects the states on free atoms' orbitals, made orthogonal by Löwdin's method, and our own script averages over energy, so counts and shares are approximate.", "A shell's centre is the mean energy of the middle 80% of its filled states, over all its element's atoms, and its marks are the means around their 10% and 90% points. Its count includes its share of the bonds, so a formally empty shell has one too.", "Energies are from the Fermi level, and states are counted down to −12 eV, or −17 for Hf 5d and Al 3p. A shell may have gaps between its marks, so its centre is a mean and needn't be a level. Weight in a distant band can pull a mark far out, and the centre too.", "Densities of states are of both spins, and are converged to about 5%, except beside narrow peaks and in dips. Those at the Fermi level are averaged over about 0.1 eV, so beside a steep edge they take in its tail.", "The rest of the states lies in shells that aren't named, such as most elements' outer s, or in no orbital, as between the atoms. Most metals' empty p shells aren't projected on, so their neighbours' counts and shares take in part of that weight.", "These states are calculated without spin–orbit coupling, which would split Hf 5d and Ir 5d.", "The remaining notes are on the crystal's structure and ground state.", "r²SCAN puts the magnetic metals Cr, Fe and Co too low in energy beside many of their compounds, so one that has been made can seem unstable, most of all where that element is among its competing phases.", "r²SCAN can give a metal moments that are too large, or that the real one lacks, and can choose the wrong order."], "caution": "The crystal's structure or ground state is in some doubt; see the notes after the results.", "structure": {"cell": {"a": 7.116, "c": 3.306}, "sites": [["Hf", "3j", 0.0637, 0.3219, 0], ["Co", "1b", 0, 0, 0.5], ["Ir", "1d", "1/3", "2/3", 0.5], ["Cu", "1e", "2/3", "1/3", 0], ["Al", "3k", 0.408, 0.3335, 0.5]], "relaxed_in": "r²SCAN", "starting_structure": "a calculated one from the Open Quantum Materials Database"}, "values": {"filled_shells": {"Hf 5d": {"electrons_per_atom": 3.1, "centre_eV": -2.78, "lower_mark_eV": -5.7, "upper_mark_eV": -0.7}, "Co 3d": {"electrons_per_atom": 7.8, "centre_eV": -2.14, "lower_mark_eV": -3.4, "upper_mark_eV": -1.0}, "Ir 5d": {"electrons_per_atom": 8.0, "centre_eV": -3.43, "lower_mark_eV": -4.9, "upper_mark_eV": -1.5}, "Cu 3d": {"electrons_per_atom": 9.7, "centre_eV": -4.28, "lower_mark_eV": -5.1, "upper_mark_eV": -3.3}, "Al 3p": {"electrons_per_atom": 2.4, "centre_eV": -3.39, "lower_mark_eV": -7.0, "upper_mark_eV": -0.8}}, "states_at_the_fermi_level_per_eV_per_atom": 0.21, "mean_states_per_eV_per_atom_in_ranges_from_the_fermi_level": {"−1.5 to 0 eV": 0.56, "−0.3 to 0 eV": 0.29, "0 to 0.3 eV": 0.22, "0 to 1.5 eV": 0.48}, "shares_at_the_fermi_level_percent": {"Hf 5d": 36, "Ir 5d": 22, "Al 3p": 16, "Co 3d": 12, "Cu 3d": 2, "the rest": 13}, "states_at_the_fermi_level_per_eV_per_atom_of_its_element": {"Hf 5d": 0.23, "Co 3d": 0.23, "Ir 5d": 0.42, "Cu 3d": 0.04, "Al 3p": 0.1}}, "ground_state": {"method": "r²SCAN", "program": "our DFT code", "energy_above_hull_meV_per_atom": 3, "magnetic_order": "ferromagnetic", "kind_of_order_is_decided_in_this_method": false}, "notes_on_the_results": {"notes": ["Within 1.5 eV of the Fermi level the density of states, per eV and atom and averaged over about 0.1 eV, is highest (0.82) at the lower end of that range. Within 1.5 eV of the Fermi level it is lowest (0.21) at +0.05 eV.", "The remaining notes are on the crystal's structure and ground state.", "The magnetic order is undecided, since the lowest states are too close to rank with confidence."]}, "run_times": {"this_property": ["Our DFT code, r²SCAN single point with density of states, 2 runs (9 atoms, 2,420-point k-mesh for the density of states, spin-polarised): 78 s (396 k-points) and 1.8 min (1,296 k-points) on 16 vCPUs (AMD EPYC)."]}}